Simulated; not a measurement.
{"formula": "Ag2ZnGeS4", "space_group": "I-4", "property": "point defect", "of": {"defect": "interstitial H"}, "method": {"name": "r²SCAN supercell at one k-point, searched from several starting structures in PBEsol, corrected for its size, and set against HSE06's band edges", "program": "VASP 6.6.1, with our DFT code for the band edges and the permittivity, and pydefect 0.10.1 for the correction", "known_error": "Hydrogen's levels were 0.07 eV from measured ones on average in eight semiconductors; formation energies were 0.5 eV off for Schottky and Frenkel pairs, nearly all in halides, and a like calculation of neutral oxygen vacancies was 0.8 eV off."}, "notes": ["Charges from +1 to −3 were calculated, in a supercell of 48 atoms whose images lie 10.5 Å apart. There, at one mean-value k-point, away from Γ, VASP relaxed 17 defect structures with PBEsol, and then, with r²SCAN, the best at each charge that the defect held. A relaxation stops, often at its first step in the second functional, once it is predicted to gain under 4 meV more in the first or 8 meV in the second, and that gain is counted. One that runs out of steps may have up to 50 meV left. The size correction (after Kumagai and Oba) uses a static permittivity of 9.1 to 9.2 by axis.", "H₂ is taken as no richer than at 1000 K and 1 bar, and all else is at 0 K. Steam and hydrogen's other gaseous compounds are counted only as solids at 0 K, so in a crystal that hydrogen reduces easily the true formation energy is higher.", "Only its likeliest places were calculated, so a lower one may have been missed. Only the nearest neighbours are listed, so longer bonds may be left out.", "The remaining notes are on the crystal's structure and ground state.", "r²SCAN puts Cu's and Ag's filled d levels too high, so such a compound's gap is typically 0.6 to 1.1 eV too narrow, and can close."], "values": {"host_band_gap_eV": 2.16, "stable_charges": [1, -1], "transition_levels": [{"charges": "+1/-1", "above_valence_band_eV": 1.65, "below_conduction_band_eV": 0.51}], "formation_energy_with_fermi_level_at_valence_band_top_eV": {"+1": 0.35, "-1": 3.64}, "formation_energy_with_fermi_level_in_mid_gap_eV": 1.43, "growth_for_these_energies": {"favours_the_defect": "most", "chemical_potentials_from_elements_at_0_K_eV": {"H": -0.71}, "in_equilibrium_with": ["H₂ gas at 1000 K and 1 bar"]}}, "structure": {"cell": {"a": 5.743, "c": 10.414}, "sites": [["Ag", "2a", 0, 0, 0], ["Ag", "2c", 0, 0.5, 0.25], ["Zn", "2b", 0, 0, 0.5], ["Ge", "2d", 0, 0.5, 0.75], ["S", "8g", 0.2101, 0.2598, 0.6275]], "relaxed_in": "r²SCAN", "starting_structure": "a calculated one from the Materials Project"}, "ground_state": {"method": "r²SCAN", "program": "our DFT code", "energy_above_hull_meV_per_atom": 0, "magnetic_order": "none"}, "notes_on_the_results": {"notes": ["Aligned by the mean electrostatic potential, HSE06's valence-band top lies 0.48 eV below r²SCAN's, and its conduction-band bottom 0.22 eV above r²SCAN's, whose gap is 1.45 eV with the supercell's settings. Unless it is said below, a deep level stays put while those edges move, so its depth changes by that edge's shift.", "The level (+1/−1) takes more than one electron at once (negative U), and there the charge 0 lies 0.30 eV higher with its electron self-trapped (and its self-interaction taken out).", "At a charge of +1, it has 1 S at 1.36 Å, and one Ag atom has moved 0.8 Å away from it. At a charge of −1, it has 1 Ge at 1.59 Å.", "The following capture's numbers are only for information, and aren't settled, since one of its two states is never stable. At a charge of 0 the defect can capture a hole from the valence-band top, which frees 1.95 eV. The atoms then move, by 5.7 amu^½ Å in mass-weighted distance, and give 0.60 eV to phonons, so the emission peaks at 1.35 eV. Of that relaxation, 0.07 eV is the correction for the cell's size, mostly for the ions' polarisation beyond it. The motion and its forces are only those within the cell. By the forces that set off that motion, the phonons' mean energy is 33 meV, and so the Huang–Rhys factor is 18. That makes the band 0.33 eV wide at half its height in the cold, and 0.44 eV at 300 K. The two states' parabolas cross 0.76 eV up, which is the classical barrier to capture without light. Any error in HSE06's gap passes into these energies. This capture is at the level (+1/0), 1.95 eV above the valence-band top and 0.21 eV below the conduction-band bottom. That isn't among the levels above, since the state at a charge of 0 misses being stable by 0.30 eV where it comes nearest. In that state the electron traps itself. 27% of its orbital is on one Ge, with 49% in all on four S nearby. The Ge's 4 bonds to S, of 2.21 to 2.32 Å, lengthen by between 0.10 and 0.23 Å. Farther out, one H at 2.75 Å moves most, by 0.61 Å.", "Where this defect's charge is −3, an atom has left its site, or a carrier lies some way off, so the defect has no clear centre. The size correction's point charge is then put at whichever of several places, among the defect's parts, makes the correction largest. One point charge describes so extended a defect only roughly, so that energy and its levels are less sure.", "Any figure here that rests on the energy at a charge of −3 may be only rough. The size correction takes the defect for one point charge, which fits at least one of its states there poorly.", "At one or more charges, the potentials at the distant atoms, on which the correction for the supercell's size is aligned, disagree among themselves. So that correction is unusually uncertain there, and the values that it's likeliest to spoil aren't given."]}, "run_times": {"this_property": ["Our DFT code, r²SCAN single point (8 atoms, 4×4×4 k-mesh): 9 s on 4 vCPUs (Intel Xeon Platinum 8375C).", "Our DFT code, HSE06 single point with band energies (8 atoms, 5×5×5 k-mesh, bands at 2 k-points): 73 s on 16 vCPUs (AMD EPYC).", "Our DFT code, r²SCAN single point with band energies (8 atoms, 5×5×5 k-mesh, bands at 4 k-points): 8 s on 4 vCPUs (AMD EPYC).", "Our DFT code, r²SCAN DFPT Γ-point phonons, permittivity and Born charges with their ground state (8 atoms, 128 k-points, further k-points of its own for the field's response): 2.9 min on 4 vCPUs (Intel Xeon Platinum 8375C).", "pydefect, finite-size charge corrections, 23 runs: 2 to 3 s each on 4 vCPUs, summing to 49 s.", "Its runs, timed or not, include those on the perfect crystal, and any on an element, but not those behind its hull of competing phases."]}}